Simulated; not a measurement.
{"material": "amorphous Sb₂₄Ge₂₀Se₃₀Te₂₆", "family": "selector and phase-change alloys", "design": {"base": "Ge", "second": "Se", "second_percent": 30, "third": "Sb", "third_percent": 24, "fourth": "Te", "fourth_percent": 26}, "nominal_atomic_percent": {"Ge": 20.0, "Sb": 24.0, "Se": 30.0, "Te": 26.0}, "method": "One cell of this glass, which learned potentials quenched from the melt and DFT then relaxed. One cell's values scatter about the glass's. The melts were cooled under a load, which was chosen to bring six trial glasses near their measured densities. So fast a quench leaves more disorder than a real glass has, and the composition may really crystallise or unmix. VASP then calculated the cells in r²SCAN+rVV10 at one k-point, without spin. A cell counts as relaxed if no force is over 0.15 eV/Å. A learned potential proposes how the ions follow a strain or a field, and directions in which it slides are pinned. That can leave one cell's modulus a fifth too high. The moduli are Voigt's averages, an upper bound. Neighbours are counted within 0.4 Å of the sum of their covalent radii but not across four-membered rings, and their means are over the atoms. The mean bond length averages each kind of bond's median. The formation energy is from the elements' crystals and molecules, whose runs had their own cutoff and k-meshes, with no correction. The electrons' responses are plain r²SCAN's. The spectrum is of independent electrons on a finer mesh, with the empty bands raised by HSE06's shift. Tauc's line is fitted where α is 100,000 to 400,000 per cm. The index is at 1550 nm, from that spectrum alone. The index leaves out the defects' absorption, below the Tauc gap or under 0.25 eV in r²SCAN. A nearly gapless cell's index can be a fifth from the others'.", "check_against_measurements": {"summary": "Against measurements on chalcogenide films and glasses, this method's mean error, and its root-mean-square error in a change, were: density 3% low and 4% (32 cases, and 1 with no value); Young's modulus 14% low and 20% (32 cases); index 7% high and 11% (18 cases); dielectric constant κ 4% high and 24% (8 cases, and 2 with no value); Tauc gap 22% low and 29% (27 cases). Over amorphous materials of all sorts, they were 1% high and 2% for 50 bond lengths, and 1% high and 13% for 53 coordination numbers. Between like materials the Tauc gap did no better than predicting no change. There were too few cases to judge dielectric constant κ. No formation energy or thermal conductivity was compared.", "properties": {"density": {"bar": "met", "least_change_taken_as_resolved": "10%"}, "Young's modulus": {"bar": "missed, with an error in a change of 20%, against a bar of 13% and 44% for predicting no change", "least_change_taken_as_resolved": "22%"}, "refractive index": {"bar": "missed, with an error in a change of 11%, against a bar of 3.5% and 22% for predicting no change", "least_change_taken_as_resolved": "13%"}, "mean bond length": {"bar": "missed, with an error in a change of 2.7% among films, against a bar of 2% and 22% for predicting no change", "least_change_taken_as_resolved": "4%"}, "mean coordination number": {"bar": "missed, with an error in a change of 13% (15% among films), against a bar of 10% and 69% for predicting no change", "least_change_taken_as_resolved": "17%"}}, "failed": {"Tauc gap, between like materials": "an error in a change of 29%, against a bar of 9% and 24% for predicting no change"}}, "atoms_in_the_cell": {"Ge": 20, "Sb": 24, "Se": 30, "Te": 26}, "density_g_per_cm3": 5.369, "youngs_modulus_gpa": 24.829, "mean_coordination": 2.72, "mean_bond_length_angstrom": 2.668, "formation_energy_ev_per_atom": -0.074, "static_dielectric_constant": 30.8, "refractive_index": 4.2, "tauc_gap_ev": 0.708, "bulk_modulus_gpa": 20.058, "shear_modulus_gpa": 9.596, "electronic_dielectric_constant": 15.334, "hse06_gap_between_levels_at_gamma_ev": 0.896, "failures": [], "structure_from_the_learned_potential": {"cubic_cell_side_angstrom": 14.609, "positions_angstrom": {"Ge": [[11.211, 14.417, 9.028], [9.499, 5.071, 8.795], [0.833, 4.861, 3.349], [12.485, 4.863, 10.813], [14.484, 13.729, 1.398], [0.458, 12.568, 9.385], [5.273, 2.039, 8.832], [3.916, 0.46, 13.841], [3.209, 1.961, 4.58], [4.661, 5.572, 10.548], [9.735, 3.455, 3.322], [8.031, 11.853, 6.9], [7.465, 0.611, 12.165], [1.943, 2.393, 1.016], [8.176, 5.683, 1.157], [6.894, 11.297, 14.09], [5.888, 7.184, 9.165], [5.996, 3.257, 3.188], [5.032, 8.819, 2.557], [13.492, 7.658, 2.142]], "Sb": [[4.173, 14.231, 9.298], [11.326, 14.394, 13.65], [11.07, 9.443, 7.731], [5.065, 8.081, 13.532], [12.444, 2.12, 6.098], [10.146, 14.131, 4.82], [13.382, 8.748, 11.352], [4.889, 10.895, 10.612], [12.313, 11.147, 3.048], [11.581, 11.73, 5.967], [8.346, 4.386, 11.231], [11.088, 7.484, 13.951], [1.501, 12.712, 4.625], [0.493, 0.941, 12.239], [2.475, 9.46, 9.748], [0.129, 8.045, 6.9], [5.935, 9.125, 6.185], [12.048, 4.739, 7.319], [4.803, 3.921, 5.649], [10.516, 2.125, 12.183], [8.503, 7.231, 3.344], [7.416, 11.721, 3.124], [1.173, 10.165, 0.6], [0.33, 5.374, 7.923]], "Se": [[5.789, 11.449, 7.592], [3.038, 14.482, 5.796], [1.932, 4.805, 1.267], [11.792, 2.325, 3.567], [13.564, 13.565, 3.673], [9.463, 5.267, 4.816], [0.068, 5.656, 10.6], [7.03, 9.419, 1.356], [13.425, 9.839, 8.943], [13.16, 5.532, 3.116], [7.989, 1.865, 3.322], [5.27, 14.213, 11.864], [10.093, 4.264, 1.121], [10.107, 1.252, 6.929], [3.398, 8.014, 1.071], [1.978, 13.64, 13.146], [2.225, 11.524, 8.03], [4.411, 1.569, 2.513], [4.1, 7.916, 7.737], [10.912, 6.598, 10.245], [8.497, 6.885, 13.72], [6.266, 2.05, 6.65], [12.141, 4.0, 13.013], [12.285, 7.897, 5.931], [6.069, 4.543, 1.103], [12.261, 3.012, 9.348], [7.632, 13.655, 5.344], [5.907, 4.497, 12.214], [11.213, 8.464, 1.875], [4.449, 10.647, 13.307]], "Te": [[2.825, 2.811, 13.024], [2.017, 6.242, 5.17], [1.571, 0.633, 9.412], [8.324, 2.156, 14.08], [2.959, 6.995, 11.952], [0.867, 10.604, 11.943], [8.954, 9.898, 5.363], [6.904, 8.941, 10.798], [2.367, 13.134, 1.955], [0.671, 2.362, 4.115], [3.424, 3.959, 8.927], [12.912, 13.523, 11.502], [9.038, 13.175, 12.29], [14.529, 7.68, 14.355], [9.945, 12.56, 2.037], [13.321, 11.697, 0.207], [0.446, 9.426, 3.347], [7.662, 6.449, 7.453], [13.782, 1.418, 0.422], [7.792, 1.911, 9.858], [13.292, 13.542, 7.396], [11.025, 9.915, 12.527], [5.755, 6.834, 4.081], [9.366, 12.336, 9.052], [6.169, 13.294, 1.089], [4.353, 10.64, 4.285]]}}, "structure_relaxed_by_dft": {"cubic_cell_side_angstrom": 14.599, "positions_angstrom": {"Ge": [[11.263, 14.414, 9.367], [9.444, 5.187, 8.794], [0.734, 4.56, 3.722], [12.536, 4.737, 10.687], [14.414, 13.563, 1.431], [0.358, 12.64, 9.26], [5.576, 1.689, 8.539], [4.025, 0.649, 13.789], [3.326, 1.963, 5.178], [4.775, 5.512, 10.497], [9.954, 3.392, 3.12], [8.208, 11.949, 6.879], [7.451, 0.53, 12.044], [2.015, 2.333, 1.083], [8.233, 5.602, 1.093], [6.729, 11.387, 14.173], [6.054, 7.173, 9.161], [6.402, 3.542, 3.547], [5.003, 8.713, 2.651], [13.4, 7.561, 2.115]], "Sb": [[3.804, 13.678, 8.39], [11.309, 14.281, 13.582], [11.283, 9.428, 7.529], [5.07, 8.051, 13.597], [12.406, 2.219, 6.086], [9.758, 0.044, 4.612], [13.388, 8.785, 11.166], [4.872, 10.935, 10.758], [12.019, 11.141, 3.101], [11.263, 11.88, 5.95], [8.353, 4.43, 11.228], [11.097, 7.337, 13.804], [1.271, 13.36, 4.869], [0.627, 1.009, 12.212], [2.529, 9.373, 9.852], [0.401, 7.792, 6.824], [5.906, 9.189, 6.181], [11.99, 4.917, 7.18], [4.088, 4.202, 6.588], [10.568, 2.044, 12.099], [8.583, 7.068, 3.347], [7.233, 11.861, 3.118], [1.102, 10.065, 0.645], [0.289, 5.055, 7.743]], "Se": [[5.936, 11.367, 7.751], [3.881, 14.217, 5.758], [1.734, 4.668, 1.523], [11.97, 2.227, 3.494], [13.241, 13.484, 3.561], [9.37, 5.001, 4.761], [0.185, 5.401, 10.344], [6.974, 9.492, 1.481], [13.372, 10.141, 8.923], [13.093, 5.521, 3.211], [8.274, 1.694, 2.963], [5.226, 14.478, 11.708], [10.244, 4.289, 0.957], [9.946, 1.568, 6.731], [3.389, 7.899, 1.151], [2.156, 13.692, 13.085], [2.208, 11.528, 7.884], [4.491, 2.016, 3.1], [4.176, 7.864, 7.849], [10.966, 6.528, 10.381], [8.483, 6.935, 13.703], [6.466, 3.136, 6.761], [12.423, 3.749, 12.868], [12.556, 7.846, 5.793], [6.239, 4.347, 1.122], [12.004, 3.02, 9.158], [7.423, 13.781, 5.442], [5.96, 4.558, 12.284], [11.127, 8.345, 1.682], [4.3, 10.59, 13.39]], "Te": [[2.602, 2.987, 12.987], [2.027, 6.687, 4.786], [1.492, 0.633, 9.079], [8.355, 2.014, 13.965], [3.007, 7.054, 11.829], [0.856, 10.628, 11.905], [8.785, 9.967, 5.12], [6.827, 8.941, 11.0], [2.263, 13.049, 2.17], [0.817, 1.622, 4.479], [3.472, 3.453, 9.347], [12.833, 13.33, 11.39], [8.989, 13.003, 12.273], [14.541, 7.57, 14.348], [9.669, 12.569, 1.856], [13.266, 11.602, 0.164], [0.161, 9.47, 3.322], [8.12, 7.198, 7.621], [13.903, 1.285, 0.342], [7.961, 1.871, 9.793], [13.071, 13.591, 7.396], [11.019, 9.797, 12.389], [5.813, 6.702, 4.145], [9.287, 12.405, 9.281], [5.922, 13.455, 1.039], [4.108, 10.462, 4.342]]}}, "run_times": ["melt and quench on a learned NEP in LAMMPS, and an anneal on PET-MAD-S 1.6, 6 runs (100 atoms): 1,027 to 1,486 s each on 4 vCPUs (AMD EPYC).", "r²SCAN+rVV10 relaxation in VASP, 6 runs (100 atoms): 648 to 1,396 s each on 16 vCPUs (AMD EPYC, Intel Xeon).", "r²SCAN response to a field in VASP, 3 runs (100 atoms): 1,289 to 8,052 s each on 16 vCPUs (AMD EPYC, Intel Xeon).", "r²SCAN+rVV10 elastic constants in VASP, 6 runs (100 atoms): 562 to 1,783 s each on 16 vCPUs (AMD EPYC, Intel Xeon).", "HSE06 levels in VASP, 4 runs (100 atoms): 126 to 1,272 s each on 16 vCPUs (AMD EPYC, Intel Xeon).", "r²SCAN optical spectrum in VASP, 4 runs (100 atoms): 570 to 1,769 s each on 16 vCPUs (AMD EPYC, Intel Xeon).", "r²SCAN+rVV10 force constants in VASP, 2 runs (100 atoms): 463 to 729 s each on 16 vCPUs (AMD EPYC, Intel Xeon).", "r²SCAN response to a field in VASP, with no result: 6,880 s on 16 vCPUs (AMD EPYC)."]}